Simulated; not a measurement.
{"material": "amorphous ZrSiO₄", "defect": "Nb in place of Zr", "method": "These results are calculated by density functional theory, in the hybrid HSE06 unless a key names another functional. The film is modelled by 6 periodic cells, with no surface, which were chosen from 8 for a low energy, a wide gap and few dangling bonds. First the learned potential PET-MAD-S 1.6 quenched them from the melt at about 70 K/ps, with springs to keep hot anions from pairing. r²SCAN then aged each by keeping whichever of over 100 local disturbances lowered it, and r²SCAN+rVV10 relaxed it to zero stress. Plain r²SCAN then relaxed its atoms once more. Each site is a random Zr atom of a cell. The film only relaxes about the defect, and isn't melted or annealed with it, so an impurity that was there during growth may be bonded otherwise. Our plane-wave PAW DFT code relaxed each charge at fixed volume and spin, first in r²SCAN (500 eV) from distorted starts and from the neighbouring charges' structures, and then in HSE06 (450 eV) from the best of those, at Γ. Spin–orbit coupling and zero-point motion are left out. Charged cells have Kumagai and Oba's correction, and vertical levels that of Gake et al., both in our own code, with the film's dielectric constants from perturbation theory in r²SCAN, at Γ in one to three of its cells.", "known_error": "In our tests, mostly on vacancies, H and main-group guests in oxides and nitrides, a site's thermodynamic level in HSE06 moved by 0.05 eV in VASP at the same structures (root mean square), by 0.2 in a cell four times as large, and by 0.2 with 60% more starts, which moved a mean of six sites by 0.1. Most hardly moved, and a few by 1 eV or more. Those starts moved HSE06's vertical levels by 0.4 eV, and formation energies in both HSE06 and r²SCAN by 0.2, apart from two sites in Si₃N₄. Where we compared them, HSE06's gaps of such cells lay from about 1.5 eV under measured ones (SiO₂ and AlN) to about 1 over (Nb₂O₅), so whether a level near an edge is in a real film's gap isn't settled.", "check_against_measurements": "In HSE06, eleven vertical levels in amorphous oxides were 0.9 eV from measured absorption, photoemission and detrapping energies (root mean square), which misses our bar of 0.6, though an absorption also has the attraction that these leave out. The error in a change was 1.2 eV, against 2.1 for predicting none. HSE06's thermodynamic levels in two silicate glasses failed against redox potentials in melts: under 80% of pairs were in order, and changes were worse than predicting none. A melt compensates each charge and these cells don't, and the errors follow the defect's charge, by about 1 eV for each unit.", "definitions": "A level is the Fermi level at which two relaxed charges are equal in energy, whatever barrier lies between them. A vertical level keeps the atoms of its first charge, and has no attraction between electron and hole. Each method's edges are its own highest filled and lowest empty levels of the same cell with nothing added. They can be tail states, and they and the film's own traps can lie on the miscoordinated atoms that a fast quench leaves. U is the level at which a charge gains an electron less that at which it loses one. It is given only at sites where every carrier is on or beside the defect, and the spin on the Nb changes in both steps with no bond between anions made or broken, so its mean needn't be the difference of the mean levels. A carrier counts as spread if under about half of it lies in a sphere of 15 atoms' volume. So small a cell can't hold a shallow, hydrogen-like state. A state with no unpaired electron is spin-restricted. Each method has its own state of each charge, which is the lowest that it found, except that one with a spread carrier has to be 0.7 eV lower to count, and one with a carrier trapped elsewhere 0.5 eV. Charges that weren't tried can be lower, as the film itself can trap further carriers. A bond is any contact within 0.45 Å of the covalent radii's sum that no third atom bridges at over 80°. Formation energies have the Fermi level at the method's own valence edge, and exchange atoms with bcc Nb and ω-Zr. They leave out what the glass itself gained, where undoing the defect shows a gain. If the Nb held all the change, its formal valence would be the charge plus 4. An atom's spin or share is that in its Voronoi cell.", "charges_tried": ["+1", "0", "−1"], "site": "5 of 6", "place_angstrom": [8.11, 8.26, 0.83], "bonds_of_the_Zr_that_was_there_in_r2scan": "O at 1.99, O at 2.05, O at 2.18, O at 2.20, O at 2.21, O at 2.37, O at 2.44, O at 2.70 Å", "the_host_cells_atoms_by_number_of_bonds_in_r2scan": {"O": {"2": 34, "3": 36, "4": 2}, "Si": {"4": 16, "5": 2}, "Zr": {"5": 5, "6": 8, "7": 3, "8": 2}}, "structure_before_relaxing_made_from_the_r2scan_host": {"lattice_angstrom": [[11.803, -0.205, 0.02], [-0.202, 11.29, 0.054], [0.018, 0.055, 11.088]], "positions_angstrom": {"O1": [4.84, 5.66, 4.87], "O2": [3.04, 10.7, 7.77], "O3": [6.92, 8.67, 2.44], "O4": [7.75, 3.06, 1.81], "O5": [8.9, 2.7, 4.24], "O6": [6.62, 10.91, 5.34], "O7": [11.42, 4.5, 10.16], "O8": [1.6, 6.0, 0.35], "O9": [10.36, 0.57, 4.8], "O10": [9.71, 6.46, 0.41], "O11": [6.8, 9.79, 11.01], "O12": [1.65, 3.48, 7.23], "O13": [2.8, 0.0, 2.19], "O14": [5.56, 0.78, 7.35], "O15": [2.53, 6.04, 6.78], "O16": [4.6, 2.65, 2.06], "O17": [0.1, 8.46, 0.09], "O18": [9.66, 9.51, 0.78], "O19": [3.45, 1.85, 8.62], "O20": [-0.08, 5.3, 6.83], "O21": [6.94, 4.26, 6.98], "O22": [9.38, 7.53, 2.69], "O23": [0.31, 4.27, 1.89], "O24": [11.56, 6.36, 2.24], "O25": [3.39, 4.48, 8.83], "O26": [10.3, 9.24, 7.21], "O27": [2.0, 6.81, 2.85], "O28": [7.68, 6.57, 7.93], "O29": [9.44, 4.84, 2.73], "O30": [5.14, 10.77, 2.9], "O31": [6.4, 9.01, 8.49], "O32": [1.45, 2.07, 1.13], "O33": [4.17, 3.37, 6.58], "O34": [1.29, 8.64, 7.42], "O35": [7.67, 7.07, 4.68], "O36": [1.55, 6.72, 8.95], "O37": [10.91, 10.2, 9.64], "O38": [3.96, 11.21, 5.28], "O39": [0.97, 7.35, 5.25], "O40": [2.26, 9.11, 3.93], "O41": [5.67, 1.91, 4.82], "O42": [4.54, 7.78, 3.48], "O43": [0.74, 11.01, 5.52], "O44": [7.66, 1.37, 10.82], "O45": [4.85, 11.05, 9.63], "O46": [0.52, 0.98, 3.12], "O47": [11.47, 2.11, 9.38], "O48": [3.8, 9.2, 0.56], "O49": [2.64, 4.49, 2.29], "O50": [7.05, 4.51, 3.92], "O51": [8.62, 11.03, 8.54], "O52": [10.36, 7.45, 4.99], "O53": [7.32, 6.33, 1.58], "O54": [0.27, 10.95, 0.82], "O55": [6.78, 4.69, 9.61], "O56": [3.39, 8.17, 6.28], "O57": [9.96, 2.01, 0.9], "O58": [9.12, 4.36, 8.5], "O59": [11.32, 9.68, 3.53], "O60": [10.05, 2.44, 6.69], "O61": [8.86, 8.61, 9.33], "O62": [8.16, 0.5, 2.21], "O63": [6.96, 7.34, 10.33], "O64": [5.2, 5.21, 2.16], "O65": [3.73, 7.69, 8.8], "O66": [4.67, 6.9, 11.0], "O67": [8.72, 9.48, 4.32], "O68": [11.48, 2.94, 4.62], "O69": [10.67, 6.86, 8.58], "O70": [4.23, 4.42, 11.19], "O71": [2.75, 2.14, 4.15], "O72": [1.81, 4.79, 4.79], "Si73": [9.73, 9.84, 8.59], "Si74": [7.65, 4.94, 8.26], "Si75": [3.2, 3.25, 7.83], "Si76": [4.25, 0.46, 8.34], "Si77": [2.5, 7.51, 7.68], "Si78": [9.95, 6.15, 1.97], "Si79": [5.6, 0.52, 5.74], "Si80": [1.34, 0.57, 1.73], "Si81": [8.29, 3.77, 3.19], "Si82": [4.1, 4.13, 1.69], "Si83": [11.12, 9.65, 0.08], "Si84": [11.67, -0.24, 4.31], "Si85": [10.16, 2.16, 5.12], "Si86": [7.5, 7.87, 8.85], "Si87": [8.97, 7.92, 4.28], "Si88": [8.39, 1.69, 1.14], "Si89": [1.3, 5.62, 1.9], "Si90": [1.41, 4.88, 6.36], "Zr91": [2.38, 10.02, 6.02], "Zr92": [6.99, 11.2, 9.65], "Zr93": [3.08, 6.81, 4.72], "Zr94": [0.36, 8.09, 3.58], "Zr95": [11.3, 7.53, 6.87], "Zr96": [6.24, 6.6, 3.38], "Zr97": [5.0, 8.76, 10.14], "Zr98": [10.86, 3.55, 8.13], "Zr99": [7.22, 10.44, 3.47], "Zr100": [1.23, 3.14, 3.44], "Zr101": [3.76, 9.4, 2.48], "Zr102": [5.73, 3.96, 5.52], "Zr103": [11.62, 2.78, 11.2], "Zr104": [4.21, 1.22, 3.32], "Zr105": [3.13, 5.95, 10.06], "Zr106": [11.59, 6.54, 10.23], "Zr107": [6.14, 5.48, 0.19], "Nb108": [8.11, 8.26, 0.83]}}, "gap_in_hse06_ev": 5.63, "gap_in_r2scan_ev": 4.43, "levels": [{"charges": "+1/0", "above_valence_edge_in_hse06_ev": 4.17, "below_conduction_edge_in_hse06_ev": 1.46, "above_valence_edge_in_r2scan_ev": 3.55}, {"charges": "0/−1", "above_valence_edge_in_hse06_ev": 4.92, "below_conduction_edge_in_hse06_ev": 0.71, "above_valence_edge_in_r2scan_ev": 4.09}], "vertical_levels": [{"from_charge": "+1", "to_charge": "0", "above_valence_edge_in_hse06_ev": 5.43, "below_conduction_edge_in_hse06_ev": 0.19}, {"from_charge": "0", "to_charge": "+1", "above_valence_edge_in_hse06_ev": 2.63, "below_conduction_edge_in_hse06_ev": 3.0}, {"from_charge": "−1", "to_charge": "0", "above_valence_edge_in_hse06_ev": 3.53, "below_conduction_edge_in_hse06_ev": 2.09}], "u_by_charge_in_hse06_ev": {"0": 0.74}, "gained_by_the_glass_itself_in_hse06_ev": 0.02, "states_in_hse06": [{"charge": "+1", "unpaired_electrons": 0, "lowest_of_the_charges_tried_at_fermi_levels": "below 4.17 eV", "formation_energy_in_r2scan_ev": -0.18, "correction_included_in_hse06_ev": 0.09, "bonds_of_the_added_Nb": "O at 1.90, O at 1.91, O at 1.93, O at 2.00, O at 2.11, O at 2.26, O at 2.43 Å", "unpaired_electrons_tried_in_either_method": [0], "starts": {"HSE06": 1, "r²SCAN": 8}, "largest_force_ev_per_angstrom": 0.038, "relaxed_positions_of_atoms_that_moved_over_0.15_angstrom": {"O2": [3.45, 10.27, 8.0], "O11": [7.31, 9.78, 11.21], "O12": [1.7, 3.27, 6.95], "O15": [2.48, 5.88, 6.69], "O17": [0.16, 8.45, -0.16], "O18": [9.74, 9.25, 0.85], "O19": [3.3, 1.6, 8.42], "O20": [-0.09, 5.09, 6.82], "O25": [2.99, 4.19, 8.96], "O26": [10.45, 9.55, 7.2], "O28": [7.47, 6.63, 8.0], "O31": [6.26, 8.97, 8.86], "O33": [4.28, 3.41, 6.76], "O36": [1.47, 6.59, 8.85], "O37": [10.76, 10.34, 9.73], "O43": [0.87, 10.96, 5.59], "O45": [4.96, 11.2, 9.75], "O51": [8.56, 11.19, 8.55], "O54": [0.27, 10.81, 0.9], "O56": [3.34, 8.03, 6.19], "O61": [8.84, 8.72, 9.01], "O63": [7.41, 7.29, 10.5], "O65": [3.61, 7.5, 8.61], "O66": [4.79, 7.0, 10.6], "Si73": [9.7, 10.04, 8.54], "Si75": [3.1, 3.1, 7.79], "Si77": [2.37, 7.34, 7.55], "Si90": [1.35, 4.71, 6.24], "Zr92": [7.08, 11.15, 9.86], "Zr95": [11.24, 7.77, 6.86], "Zr97": [4.42, 8.99, 9.73], "Zr107": [6.13, 5.63, 0.14], "Nb108": [8.15, 8.22, 0.98]}}, {"charge": "0", "unpaired_electrons": 1, "carriers": "on or beside the defect", "lowest_of_the_charges_tried_at_fermi_levels": "above 4.17 eV and below 4.92 eV", "formation_energy_in_r2scan_ev": 3.38, "bonds_of_the_added_Nb": "O at 1.91, O at 1.99, O at 2.05, O at 2.12, O at 2.12, O at 2.33 Å", "atoms_with_most_spin": [{"atom": "Nb108", "spin": 0.79}], "unpaired_electrons_tried_in_either_method": [1], "starts": {"HSE06": 1, "r²SCAN": 10}, "largest_force_ev_per_angstrom": 0.041, "relaxed_positions_of_atoms_that_moved_over_0.15_angstrom": {"O7": [11.69, 4.38, 9.95], "O10": [9.99, 5.92, 0.43], "O17": [-0.05, 8.34, 0.04], "O18": [9.52, 9.39, 0.74], "O24": [11.64, 6.28, 2.39], "O29": [9.46, 4.82, 2.91], "O31": [6.29, 8.71, 8.63], "O32": [1.4, 1.9, 0.86], "O47": [11.28, 1.99, 9.38], "O54": [0.19, 10.76, 0.88], "O55": [6.82, 4.57, 9.7], "O61": [8.84, 8.63, 9.09], "O63": [7.43, 7.15, 10.48], "O65": [3.59, 7.8, 8.8], "O66": [4.9, 6.96, 10.7], "O67": [8.73, 9.46, 4.17], "Si78": [10.04, 6.01, 2.0], "Si86": [7.53, 7.74, 8.94], "Zr92": [7.06, 11.17, 9.78], "Zr97": [4.77, 8.94, 10.01], "Nb108": [7.98, 8.29, 0.96]}}, {"charge": "−1", "unpaired_electrons": 2, "carriers": "on or beside the defect", "lowest_of_the_charges_tried_at_fermi_levels": "above 4.92 eV", "formation_energy_in_r2scan_ev": 7.46, "correction_included_in_hse06_ev": 0.15, "bonds_of_the_added_Nb": "O at 2.02, O at 2.12, O at 2.18, O at 2.19, O at 2.23, O at 2.34 Å", "atoms_with_most_spin": [{"atom": "Nb108", "spin": 1.5}], "other_minima": [{"uncorrected_energy_over_this_in_hse06_ev": 0.42, "unpaired_electrons": 0}], "unpaired_electrons_tried_in_either_method": [0, 2], "starts": {"HSE06": 2, "r²SCAN": 15}, "largest_force_ev_per_angstrom": 0.051, "relaxed_positions_of_atoms_that_moved_over_0.15_angstrom": {"O3": [6.69, 8.62, 2.55], "O7": [11.65, 4.41, 9.97], "O10": [9.93, 5.96, 0.4], "O17": [-0.12, 8.34, 0.11], "O18": [9.54, 9.63, 0.77], "O24": [11.6, 6.28, 2.37], "O32": [1.41, 1.94, 0.88], "O47": [11.28, 2.02, 9.35], "O54": [0.29, 10.77, 0.86]}}]}